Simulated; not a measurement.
{"formula": "ZrNb2", "space_group": "I4/mmm", "property": "plasma frequency and Fermi velocity", "method": {"name": "r²SCAN", "program": "The DFT code and BoltzTraP2 26.3.1", "known_error": "In our tests on 28 metals, its plasma frequencies missed the measured ones by 13% in the median and were mostly too high, most of all in the magnets Fe and FeSn, at 1.7 and 2.6 times the measured."}, "notes": ["BoltzTraP2 interpolated the bands from 759 irreducible k-points. The sums over the Fermi surface are at 300 K, without spin–orbit coupling. The plasma frequency is Drude's, unscreened. All electrons are taken to have one mean free path λ, which isn't calculated. Correlations that make electrons heavier are left out."], "caution": "The crystal's structure or ground state is in some doubt; see the notes after the results.", "structure": {"cell": {"a": 3.382, "c": 10.35}, "sites": [["Zr", "2a", 0, 0, 0], ["Nb", "4e", 0, 0, 0.3176]], "relaxed_in": "r²SCAN", "starting_structure": "a calculated one, made by putting other elements into a structure from the Materials Project or the Crystallography Open Database and relaxing it with the learned potential PET-OMat"}, "values": {"plasma_frequency_eV": 5.44, "rms_fermi_velocity_1e5_m_per_s": 4.06, "resistivity_times_mean_free_path_1e-16_ohm_m2": 7.26, "lowest_plasma_frequency_eV": 4.48, "highest_plasma_frequency_eV": 5.86, "resistivity_times_mean_free_path_along_best_axis_1e-16_ohm_m2": 6.34, "resistivity_times_mean_free_path_along_worst_axis_1e-16_ohm_m2": 10.3}, "ground_state": {"method": "r²SCAN", "program": "dft", "energy_above_hull_meV_per_atom": 55, "magnetic_order": "none"}, "notes_on_the_results": {"notes": ["The plasma frequency is 5.86 eV in the ab plane and 4.48 along c, with a root mean square of 5.44. On their own k-mesh, these sums have 1.36 states per eV and atom at the Fermi level.", "The resistivity times λ is 6.34 × 10⁻¹⁶ Ω m² in the ab plane and 10.3 along c, with a harmonic mean of 7.26.", "The remaining notes are on the crystal's structure and ground state.", "Another structure of this formula, one built by analogy with a form of ZrV₂, in space group P6_3/mmc, lies 29 meV per atom below the crystal."]}, "run_times": {"this_property": ["r²SCAN single point with band energies, 5 runs (3 atoms, 800 k-points): from 6 s (bands at 117 k-points) to 13 s (bands at 320 k-points) on 4 vCPUs (Intel Xeon), summing to 50 s.", "BoltzTraP2, band interpolation and Boltzmann transport, 3 runs (3 atoms, 5 bands): from 6 s (338 irreducible k-points) to 8 s (759 irreducible k-points) on 4 vCPUs (AMD EPYC), summing to 22 s.", "Together these used 4.8 vCPU-minutes."]}}